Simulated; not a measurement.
{"formula": "NaTi2(PO4)3", "space_group": "R-3c", "property": "orbital make-up of the electronic states", "method": {"name": "r²SCAN, with Löwdin's projections of the states", "program": "our DFT code", "known_error": "In our tests on 61 crystals, our DFT code and VASP agreed within 0.05 eV on a centre and 1 point on a share nine times in ten, but another choice of orbitals often changes a share by 10 to 60% of itself, and typically moves a centre by 0.1 eV, or by 0.3 for an early metal's d and 0.7 for a metal's p."}, "notes": ["Our DFT code projects the states on free atoms' orbitals, made orthogonal by Löwdin's method, and our own script averages over energy, so counts and shares are approximate.", "A shell's centre is the mean energy of the middle 80% of its filled states, over all its element's atoms, and its marks are the means around their 10% and 90% points. Its count includes its share of the bonds, so a formally empty shell has one too.", "What a shell has below the lowest energy that is counted, as in the 2s bands of N, O and F, is left out, so its count can be short.", "Energies are from the valence-band top, and states are counted down to −12 eV. A shell may have gaps between its marks, so its centre is a mean and needn't be a level. Weight in a distant band can pull a mark far out, and the centre too.", "The shares of the highest filled and the lowest empty state are means over any states that are degenerate with them. Those within 0.3 eV can differ, since a flatter band nearby can outweigh that state.", "The rest of the states lies in shells that aren't named, such as most elements' outer s, or in no orbital, as between the atoms. Most metals' empty p shells aren't projected on, so their neighbours' counts and shares take in part of that weight.", "The remaining notes are on the crystal's structure and ground state.", "The gap in r²SCAN is typically 20 to 30% too narrow, by our tests."], "caution": "The crystal's structure or ground state is in some doubt; see the notes after the results.", "structure": {"cell": {"a": 8.541, "c": 21.722}, "sites": [["Na", "6b", 0, 0, 0], ["Ti", "12c", 0, 0, 0.1441], ["P", "18e", 0.2877, 0, 0.25], ["O", "36f", 0.0187, 0.1952, 0.1923], ["O", "36f", 0.0269, 0.1914, 0.913]], "relaxed_in": "r²SCAN", "starting_structure": "a calculated one from the Materials Project"}, "values": {"filled_shells": {"Ti 3d": {"electrons_per_atom": 1.9, "centre_eV": -4.13, "lower_mark_eV": -7.3, "upper_mark_eV": -1.5}, "P 3p": {"electrons_per_atom": 1.0, "centre_eV": -5.35, "lower_mark_eV": -6.4, "upper_mark_eV": -2.6}, "O 2p": {"electrons_per_atom": 5.0, "centre_eV": -3.06, "lower_mark_eV": -6.6, "upper_mark_eV": -0.7}}, "shares_within_0.3_eV_of_the_valence_band_top_percent": {"O 2p": 99, "the rest": 1}, "shares_within_0.3_eV_of_the_conduction_band_bottom_percent": {"Ti 3d": 82, "O 2p": 11, "P 3p": 3, "the rest": 4}, "shares_of_the_highest_filled_state_percent": {"O 2p": 99, "the rest": 1}, "shares_of_the_lowest_empty_state_percent": {"Ti 3d": 84, "O 2p": 8, "P 3p": 3, "the rest": 4}}, "ground_state": {"method": "r²SCAN", "program": "our DFT code", "energy_above_hull_meV_per_atom": 0, "magnetic_order": "none"}, "notes_on_the_results": {"notes": ["The remaining notes are on the crystal's structure and ground state.", "Learned potentials relaxed some other structures of this formula and put them higher, and DFT didn't calculate them, so one may still be lower."]}, "run_times": {"this_property": ["Our DFT code, r²SCAN single point with density of states (36 atoms, 4×4×4 k-mesh, 8×8×8 k-mesh for the density of states): 39 s on 16 vCPUs (AMD EPYC)."]}}